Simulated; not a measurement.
{"formula": "AgCu2TiS4", "space_group": "I-42m", "property": "orbital make-up of the electronic states", "method": {"name": "r²SCAN, with Löwdin's projections of the states", "program": "our DFT code", "known_error": "In our tests on 61 crystals, our DFT code and VASP agreed within 0.05 eV on a centre and 1 point on a share nine times in ten, but another choice of orbitals often changes a share by 10 to 60% of itself, and typically moves a centre by 0.1 eV, or by 0.3 for an early metal's d and 0.7 for a metal's p."}, "notes": ["Our DFT code projects the states on free atoms' orbitals, made orthogonal by Löwdin's method, and our own script averages over energy, so counts and shares are approximate.", "A shell's centre is the mean energy of the middle 80% of its filled states, over all its element's atoms, and its marks are the means around their 10% and 90% points. Its count includes its share of the bonds, so a formally empty shell has one too.", "Energies are from the Fermi level, and states are counted down to −12 eV, or −17 for Ti 3d and S 3p. A shell may have gaps between its marks, so its centre is a mean and needn't be a level. Weight in a distant band can pull a mark far out, and the centre too.", "Densities of states are of both spins, and are converged to about 5%, except beside narrow peaks and in dips. Those at the Fermi level are averaged over about 0.1 eV, so beside a steep edge they take in its tail.", "The rest of the states lies in shells that aren't named, such as most elements' outer s, or in no orbital, as between the atoms. Most metals' empty p shells aren't projected on, so their neighbours' counts and shares take in part of that weight."], "caution": "The crystal's structure or ground state is in some doubt; see the notes after the results.", "values": {"filled_shells": {"Ag 4d": {"electrons_per_atom": 9.7, "centre_eV": -3.46, "lower_mark_eV": -4.7, "upper_mark_eV": -1.5}, "Cu 3d": {"electrons_per_atom": 9.6, "centre_eV": -2.04, "lower_mark_eV": -3.8, "upper_mark_eV": -0.6}, "Ti 3d": {"electrons_per_atom": 2.6, "centre_eV": -2.36, "lower_mark_eV": null, "upper_mark_eV": -0.4}, "S 3p": {"electrons_per_atom": 4.8, "centre_eV": -3.23, "lower_mark_eV": -4.9, "upper_mark_eV": -0.6}}, "states_at_the_fermi_level_per_eV_per_atom": 0.74, "mean_states_per_eV_per_atom_in_ranges_from_the_fermi_level": {"−1.5 to 0 eV": 1.12, "−0.3 to 0 eV": 0.99, "0 to 0.3 eV": 0.42, "0 to 1.5 eV": 0.092}, "shares_at_the_fermi_level_percent": {"S 3p": 50, "Cu 3d": 33, "Ti 3d": 7, "Ag 4d": 7, "the rest": 4}, "states_at_the_fermi_level_per_eV_per_atom_of_its_element": {"Ag 4d": 0.41, "Cu 3d": 0.97, "Ti 3d": 0.43, "S 3p": 0.73}}, "structure": {"cell": {"a": 5.423, "c": 10.731}, "sites": [["Ag", "2a", 0, 0, 0], ["Cu", "4d", 0, 0.5, 0.25], ["Ti", "2b", 0, 0, 0.5], ["S", "8i", 0.2315, 0.2315, 0.366]], "relaxed_in": "r²SCAN", "starting_structure": "a calculated one from the Alexandria database"}, "ground_state": {"method": "r²SCAN", "program": "our DFT code", "energy_above_hull_meV_per_atom": 52, "magnetic_order": "ferromagnetic"}, "notes_on_the_results": {"notes": ["Part of Ti 3d lies far down, among the s bands, which pull its lower mark down to −6.8 eV, so that isn't given as a value.", "Within 1.5 eV of the Fermi level the density of states, per eV and atom and averaged over about 0.1 eV, is highest (1.33) at −0.90 eV. It stays above half of that from −2.48 to +0.03 eV, which reaches beyond those 1.5 eV. Unaveraged, it is under 0.002, as in a gap or a very light band, from about +0.38 to +1.28 eV.", "The remaining notes are on the crystal's structure and ground state.", "DFT often gives a metal weak moments that the real one lacks, so this one's may not be real."]}, "run_times": {"this_property": ["Our DFT code, r²SCAN single point with density of states (8 atoms, 8×8×8 k-mesh, 14×14×14 k-mesh for the density of states, spin-polarised): 49 s on 16 vCPUs (AMD EPYC)."]}}